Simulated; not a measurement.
{"material": "amorphous Be₀.₉Ga₀.₁O₁.₀₅ on GaN", "family": "amorphous insulators on GaN and silicon carbide", "design": {"channel": "GaN", "host": "Be", "guest": "Ga", "share": 0.1, "nitrogen": 0}, "what": "one cell of amorphous Be₀.₉Ga₀.₁O₁.₀₅", "formula": "Be68Ga8O80", "method": "Quenched from the melt with the learned potential PET-MAD, which also gave the vibrations, and relaxed with its cell in r²SCAN (our DFT code). The gap with vibrations is from one snapshot, so its difference from the gap at rest is noisy. A gap is at Γ. It passes over one filled level for every 20 anions, and up to as many empty ones that are spread over fewer than ten atoms. The optical permittivity is from r²SCAN in VASP.", "check_against_measurements": {"summary": "Barriers for holes were compared with 18 photoemission values from three groups, mostly of simple oxides on GaN. A change of insulator within one group's values was 0.63 eV off, against 1.03 eV for predicting no change, but among the metal oxides alone it was hardly better than predicting no change. Barriers for electrons failed the same check (1.6 eV off, no better than no change), and oxynitrides, the interface's own dipole and the other properties are unchecked.", "properties": {"barrier for holes": {"bar": "missed, with an error in a change of 0.63 eV, where 0.5 was allowed and predicting no change gives 1.03", "least_change_taken_as_resolved": "0.65 eV"}}, "failed": {"barrier for electrons": "an error in a change of 1.63 eV, against a bar of 0.50 and 1.60 for predicting no change"}}, "known_limit": "Against 12 measured cases on GaN and SiC, ten of this method's conduction edges were within about 0.8 eV, as often high as low. MgO's was about 3 eV too low, and that of an oxide of Al and Ti 1.5 eV too high. So a change in the barrier for electrons between insulators was no better than predicting none.", "caveats": ["By our own rule, a cell is partly crystallised if its cations' strongest Bragg peak is over half a perfect crystal's. Glassy ones have 0.15 to 0.4 of it, and some lie between.", "The hybrid's gaps of these glasses can miss those of real films by about 2 eV either way. Silica's is 9.9 eV against a measured 8.9 (Afanas'ev and Stesmans, 2000), and MgO's barriers on GaN are 2.3 eV for holes and 0.1 for electrons, against a measured 1.2 and 2.8 (Supardan and colleagues, 2019)."], "quench_ps": 15.0, "partly_crystallised": false, "density_g_cm3": 2.663, "optical_permittivity_zz": 2.667, "gap_ev": {"r2scan": 4.424, "hse06": 5.645, "dielectric_dependent_pbe0": 7.68, "dielectric_dependent_pbe0_with_vibrations": 7.308}, "cations": {"Be": {"anions_around": 3.441, "median_bond_angstrom": 1.577}, "Ga": {"anions_around": 4.125, "median_bond_angstrom": 1.849}}, "largest_force_left_ev_angstrom": 0.022, "structure_from_learned_potential": {"lattice_angstrom": [[11.531, 0.0, 0.0], [0.0, 11.531, 0.0], [0.0, 0.0, 11.531]], "sites_fractional": [["O", 0.3227, 0.5382, 0.5294], ["Be", 0.921, 0.5555, 0.9663], ["O", 0.2438, 0.1827, 0.0926], ["O", 0.3298, 0.1491, 0.8723], ["O", 0.7211, 0.454, 0.4025], ["Be", 0.7767, 0.0066, 0.5601], ["O", 0.9255, 0.6155, 0.8465], ["Ga", 0.4079, 0.6335, 0.1033], ["Be", 0.9937, 0.7117, 0.1227], ["O", 0.3387, 0.7384, 0.6326], ["O", 0.6035, 0.0001, 0.07], ["O", 0.7825, 0.7537, 0.7282], ["O", 0.0462, 0.4266, 0.2762], ["Ga", 0.3551, 0.4598, 0.9138], ["O", 0.7355, 0.054, 0.4436], ["Be", 0.8562, 0.6816, 0.2808], ["O", 0.8493, 0.9727, 0.096], ["Be", 0.4097, 0.6461, 0.7096], ["O", 0.4625, 0.9056, 0.2545], ["Be", 0.9736, 0.955, 0.459], ["O", 0.5219, 0.6479, 0.211], ["O", 0.4691, 0.3741, 0.8255], ["O", 0.2399, 0.3755, 0.1764], ["O", 0.3845, 0.2242, 0.2847], ["O", 0.9951, 0.6934, 0.5479], ["Be", 0.6054, 0.1104, 0.7339], ["Be", 0.5744, 0.9336, 0.1839], ["Be", 0.0418, 0.668, 0.7915], ["Be", 0.1796, 0.3119, 0.0557], ["O", 0.8118, 0.361, 0.1478], ["O", 0.087, 0.4815, 0.4872], ["O", 0.4051, 0.72, 0.3982], ["Be", 0.6776, 0.7361, 0.4265], ["O", 0.8331, 0.2524, 0.3626], ["O", 0.429, 0.285, 0.0601], ["Be", 0.681, 0.9535, 0.3756], ["Be", 0.2695, 0.159, 0.3154], ["Be", 0.7946, 0.4247, 0.628], ["Be", 0.7444, 0.3235, 0.4301], ["Be", 0.3592, 0.8867, 0.0317], ["Be", 0.526, 0.3743, 0.0754], ["Be", 0.7185, 0.0459, 0.1382], ["Be", 0.8649, 0.1557, 0.8699], ["O", 0.9594, 0.5813, 0.0886], ["Be", 0.2769, 0.7102, 0.3284], ["Be", 0.6889, 0.3008, 0.1706], ["O", 0.4039, 0.927, 0.4936], ["Be", 0.7426, 0.007, 0.7918], ["O", 0.5912, 0.2823, 0.4032], ["O", 0.7401, 0.0698, 0.6706], ["O", 0.0023, 0.8016, 0.7797], ["O", 0.5208, 0.1307, 0.6261], ["Be", 0.1462, 0.926, 0.3126], ["Be", 0.2007, 0.5515, 0.488], ["Be", 0.8375, 0.2274, 0.2275], ["Be", 0.0184, 0.5673, 0.5993], ["O", 0.7392, 0.3038, 0.5788], ["O", 0.6434, 0.376, 0.9769], ["Be", 0.3303, 0.9341, 0.2388], ["O", 0.3742, 0.9653, 0.6951], ["Be", 0.2111, 0.8223, 0.1318], ["Be", 0.0213, 0.3843, 0.5593], ["Be", 0.4471, 0.6078, 0.3214], ["O", 0.1048, 0.5828, 0.703], ["Be", 0.4064, 0.3615, 0.7077], ["O", 0.0551, 0.0826, 0.0136], ["Ga", 0.6729, 0.6367, 0.7492], ["O", 0.9226, 0.4573, 0.6077], ["O", 0.8729, 0.9119, 0.5424], ["O", 0.2615, 0.5539, 0.0321], ["Be", 0.1407, 0.333, 0.2629], ["Be", 0.475, 0.8484, 0.391], ["Be", 0.1724, 0.0602, 0.1051], ["O", 0.6707, 0.6251, 0.9197], ["O", 0.7457, 0.4925, 0.7326], ["Be", 0.795, 0.857, 0.1646], ["O", 0.1732, 0.9514, 0.8601], ["O", 0.8601, 0.4431, 0.9355], ["Be", 0.8803, 0.7593, 0.8263], ["O", 0.6925, 0.7693, 0.1084], ["O", 0.2692, 0.9541, 0.1042], ["O", 0.4702, 0.3784, 0.5917], ["Ga", 0.8574, 0.7597, 0.5881], ["Be", 0.5567, 0.9875, 0.9475], ["Be", 0.9765, 0.2076, 0.0517], ["Be", 0.0085, 0.5047, 0.3739], ["Be", 0.4332, 0.4713, 0.5026], ["O", 0.1125, 0.7492, 0.079], ["O", 0.6109, 0.8489, 0.4281], ["Be", 0.0383, 0.1238, 0.2947], ["Be", 0.0869, 0.7552, 0.4717], ["O", 0.7497, 0.6663, 0.5135], ["Be", 0.3763, 0.8625, 0.6132], ["O", 0.859, 0.2209, 0.9811], ["Be", 0.3361, 0.2196, 0.9861], ["Be", 0.214, 0.6152, 0.7691], ["O", 0.8886, 0.2205, 0.7521], ["O", 0.6159, 0.0134, 0.8316], ["Be", 0.0143, 0.2196, 0.7207], ["Be", 0.313, 0.0114, 0.451], ["O", 0.7218, 0.6765, 0.31], ["O", 0.7005, 0.9423, 0.2445], ["Be", 0.7243, 0.7322, 0.9868], ["O", 0.2351, 0.8241, 0.2655], ["O", 0.3339, 0.5633, 0.7897], ["Be", 0.3338, 0.6766, 0.5115], ["Be", 0.842, 0.1269, 0.4026], ["Be", 0.8477, 0.5016, 0.8176], ["Be", 0.1165, 0.8323, 0.8369], ["O", 0.9637, 0.0736, 0.4024], ["O", 0.0471, 0.3253, 0.0625], ["O", 0.0845, 0.0076, 0.2153], ["O", 0.7165, 0.1735, 0.1824], ["Be", 0.9716, 0.0348, 0.1313], ["O", 0.9501, 0.1638, 0.1877], ["Be", 0.4148, 0.055, 0.6026], ["O", 0.1151, 0.171, 0.7965], ["Be", 0.6426, 0.696, 0.2044], ["O", 0.0799, 0.8807, 0.4261], ["O", 0.8504, 0.0208, 0.8662], ["Be", 0.7795, 0.5731, 0.4097], ["O", 0.3111, 0.5947, 0.2448], ["Be", 0.2535, 0.5064, 0.1607], ["O", 0.4834, 0.5116, 0.0189], ["Be", 0.3393, 0.2674, 0.1631], ["O", 0.2693, 0.0228, 0.3294], ["Be", 0.1039, 0.0666, 0.8874], ["Be", 0.8461, 0.9345, 0.9665], ["O", 0.4338, 0.9308, 0.9372], ["O", 0.194, 0.6783, 0.4387], ["Ga", 0.9568, 0.4302, 0.1444], ["Be", 0.5905, 0.3233, 0.8542], ["O", 0.5748, 0.3613, 0.2093], ["O", 0.1478, 0.2147, 0.321], ["Ga", 0.3279, 0.9967, 0.839], ["Be", 0.7973, 0.3411, 0.9977], ["O", 0.9038, 0.774, 0.202], ["O", 0.8256, 0.8056, 0.9405], ["Be", 0.2053, 0.6832, 0.997], ["O", 0.4917, 0.4989, 0.3872], ["O", 0.9085, 0.5854, 0.3539], ["O", 0.3006, 0.115, 0.5351], ["Ga", 0.211, 0.2203, 0.6019], ["Ga", 0.5754, 0.2648, 0.5618], ["O", 0.2829, 0.3066, 0.7081], ["O", 0.6527, 0.2366, 0.7751], ["Be", 0.7665, 0.2144, 0.6927], ["O", 0.5351, 0.6466, 0.6907], ["Be", 0.5093, 0.2676, 0.2966], ["Be", 0.6112, 0.5135, 0.963], ["Be", 0.237, 0.2443, 0.8255], ["O", 0.1706, 0.7055, 0.8645], ["Be", 0.5989, 0.4271, 0.3518], ["O", 0.3265, 0.7588, 0.0483], ["O", 0.0612, 0.2637, 0.5974], ["O", 0.2476, 0.3358, 0.934]]}, "structure_after_r2scan": {"lattice_angstrom": [[11.405, -0.121, 0.046], [-0.121, 11.368, 0.001], [0.046, 0.001, 11.789]], "sites_fractional": [["O", 0.3192, 0.5321, 0.5251], ["Be", 0.9214, 0.5553, 0.9622], ["O", 0.2425, 0.1809, 0.0887], ["O", 0.3348, 0.1511, 0.8709], ["O", 0.723, 0.4544, 0.4017], ["Be", 0.7733, 0.0071, 0.5588], ["O", 0.9246, 0.6154, 0.8445], ["Ga", 0.41, 0.6341, 0.1071], ["Be", 0.9939, 0.7145, 0.1189], ["O", 0.3347, 0.7331, 0.6289], ["O", 0.6041, 0.9961, 0.0708], ["O", 0.7839, 0.7569, 0.7289], ["O", 0.0525, 0.4349, 0.2686], ["Ga", 0.3571, 0.4638, 0.9144], ["O", 0.7326, 0.0556, 0.4447], ["Be", 0.861, 0.6859, 0.2826], ["O", 0.847, 0.9731, 0.0931], ["Be", 0.4101, 0.6481, 0.7075], ["O", 0.4623, 0.9111, 0.2609], ["Be", 0.9703, 0.9534, 0.4543], ["O", 0.5232, 0.6482, 0.2141], ["O", 0.4755, 0.3829, 0.8258], ["O", 0.2434, 0.3738, 0.172], ["O", 0.3831, 0.2216, 0.2807], ["O", 0.9944, 0.6927, 0.5531], ["Be", 0.6037, 0.1096, 0.7356], ["Be", 0.5731, 0.9375, 0.1877], ["Be", 0.0425, 0.6682, 0.7903], ["Be", 0.1816, 0.311, 0.0539], ["O", 0.8132, 0.363, 0.1471], ["O", 0.0834, 0.4726, 0.4821], ["O", 0.4021, 0.7184, 0.3974], ["Be", 0.6772, 0.7357, 0.4275], ["O", 0.8348, 0.2545, 0.3603], ["O", 0.4329, 0.2782, 0.0605], ["Be", 0.68, 0.9537, 0.3744], ["Be", 0.2665, 0.1593, 0.3163], ["Be", 0.7915, 0.4247, 0.6306], ["Be", 0.7463, 0.3239, 0.4293], ["Be", 0.3618, 0.8912, 0.034], ["Be", 0.5273, 0.3718, 0.0771], ["Be", 0.7204, 0.0454, 0.1372], ["Be", 0.862, 0.1587, 0.8703], ["O", 0.9567, 0.5842, 0.0822], ["Be", 0.274, 0.7074, 0.327], ["Be", 0.6897, 0.3019, 0.1736], ["O", 0.3985, 0.926, 0.495], ["Be", 0.7432, 0.0039, 0.7889], ["O", 0.5873, 0.2808, 0.4028], ["O", 0.74, 0.0682, 0.6701], ["O", 0.0066, 0.8035, 0.7799], ["O", 0.5191, 0.1299, 0.6291], ["Be", 0.1413, 0.9229, 0.3106], ["Be", 0.1974, 0.5447, 0.4827], ["Be", 0.8384, 0.2281, 0.2272], ["Be", 0.0157, 0.5673, 0.6046], ["O", 0.7383, 0.303, 0.5778], ["O", 0.6434, 0.3747, 0.9792], ["Be", 0.3295, 0.9361, 0.2428], ["O", 0.37, 0.9621, 0.695], ["Be", 0.2149, 0.8206, 0.1331], ["Be", 0.0174, 0.3803, 0.5595], ["Be", 0.4468, 0.6068, 0.3217], ["O", 0.105, 0.5815, 0.7037], ["Be", 0.4124, 0.368, 0.7103], ["O", 0.0528, 0.0809, 0.0141], ["Ga", 0.6709, 0.638, 0.7527], ["O", 0.9213, 0.4563, 0.6104], ["O", 0.8707, 0.9134, 0.5402], ["O", 0.2593, 0.5549, 0.0317], ["Be", 0.1434, 0.3358, 0.2594], ["Be", 0.4729, 0.849, 0.3932], ["Be", 0.1727, 0.0579, 0.1047], ["O", 0.669, 0.6253, 0.9183], ["O", 0.7423, 0.4917, 0.734], ["Be", 0.7969, 0.8556, 0.1635], ["O", 0.1754, 0.9525, 0.8667], ["O", 0.859, 0.4411, 0.9328], ["Be", 0.8819, 0.7623, 0.8248], ["O", 0.6992, 0.7618, 0.1087], ["O", 0.2734, 0.9557, 0.1094], ["O", 0.474, 0.3821, 0.5935], ["Ga", 0.8555, 0.7605, 0.5891], ["Be", 0.5595, 0.9867, 0.9485], ["Be", 0.975, 0.2078, 0.0505], ["Be", 0.0107, 0.5044, 0.3706], ["Be", 0.4335, 0.47, 0.5022], ["O", 0.1147, 0.7519, 0.0755], ["O", 0.6093, 0.8484, 0.429], ["Be", 0.0372, 0.1233, 0.2904], ["Be", 0.0836, 0.7516, 0.4705], ["O", 0.7486, 0.6656, 0.5129], ["Be", 0.3724, 0.86, 0.6122], ["O", 0.8563, 0.2191, 0.9824], ["Be", 0.3383, 0.218, 0.9852], ["Be", 0.2152, 0.6145, 0.7691], ["O", 0.8871, 0.2257, 0.7554], ["O", 0.616, 0.0116, 0.8319], ["Be", 0.0146, 0.2211, 0.7258], ["Be", 0.308, 0.0115, 0.4534], ["O", 0.7252, 0.68, 0.3123], ["O", 0.7009, 0.9408, 0.2452], ["Be", 0.7265, 0.7303, 0.9872], ["O", 0.2329, 0.8217, 0.2647], ["O", 0.3359, 0.5638, 0.789], ["Be", 0.3307, 0.6729, 0.5092], ["Be", 0.8412, 0.1277, 0.4011], ["Be", 0.8444, 0.4999, 0.8181], ["Be", 0.1196, 0.8323, 0.8404], ["O", 0.9615, 0.0718, 0.3959], ["O", 0.0482, 0.3276, 0.0589], ["O", 0.0828, 0.0052, 0.213], ["O", 0.7156, 0.1729, 0.1846], ["Be", 0.9717, 0.0342, 0.1295], ["O", 0.9502, 0.1646, 0.1857], ["Be", 0.4106, 0.0542, 0.6044], ["O", 0.1153, 0.1717, 0.7999], ["Be", 0.6468, 0.6943, 0.2071], ["O", 0.0748, 0.8767, 0.4219], ["O", 0.8499, 0.0218, 0.8645], ["Be", 0.7828, 0.5753, 0.4106], ["O", 0.3088, 0.5939, 0.2428], ["Be", 0.2495, 0.5069, 0.1577], ["O", 0.4831, 0.511, 0.0229], ["Be", 0.3401, 0.2628, 0.16], ["O", 0.2648, 0.0222, 0.3339], ["Be", 0.1035, 0.0669, 0.8907], ["Be", 0.8464, 0.937, 0.9652], ["O", 0.4338, 0.9332, 0.9371], ["O", 0.1897, 0.6735, 0.4356], ["Ga", 0.9607, 0.4336, 0.1408], ["Be", 0.5931, 0.3241, 0.8554], ["O", 0.5751, 0.3618, 0.2103], ["O", 0.1459, 0.2168, 0.3175], ["Ga", 0.3314, 0.9967, 0.838], ["Be", 0.7955, 0.3404, 0.9986], ["O", 0.9087, 0.7774, 0.2015], ["O", 0.8282, 0.8059, 0.9389], ["Be", 0.2067, 0.6834, 0.9959], ["O", 0.492, 0.4987, 0.3882], ["O", 0.9133, 0.5898, 0.3548], ["O", 0.2984, 0.1155, 0.5384], ["Ga", 0.2127, 0.2219, 0.6092], ["Ga", 0.5737, 0.2638, 0.559], ["O", 0.2873, 0.3089, 0.7123], ["O", 0.6532, 0.2364, 0.777], ["Be", 0.7658, 0.2143, 0.6942], ["O", 0.5365, 0.6585, 0.6894], ["Be", 0.5086, 0.2659, 0.2954], ["Be", 0.6096, 0.5124, 0.9638], ["Be", 0.2411, 0.2454, 0.8272], ["O", 0.1729, 0.7042, 0.8652], ["Be", 0.5992, 0.4267, 0.3541], ["O", 0.3314, 0.7605, 0.0518], ["O", 0.0612, 0.2625, 0.6036], ["O", 0.2516, 0.3355, 0.9349]]}, "run_times": ["r²SCAN and HSE06 on the channel's crystal in our DFT code (4 atoms): 11 s on 16 vCPUs (Intel Xeon).", "melt, quench and vibrations of the glass with PET-MAD, 6 runs (156 atoms): 3,368 to 5,011 s each on 4 vCPUs (AMD EPYC).", "r²SCAN relaxation of the glass in our DFT code, 6 runs (156 atoms): 132 to 543 s each on 16 vCPUs (AMD EPYC, Intel Xeon).", "levels of the glass in our DFT code, once with HSE06 and twice with dielectric-dependent PBE0, 6 runs (156 atoms): 239 to 537 s each on 16 vCPUs (AMD EPYC, Intel Xeon).", "melt and quench of the insulator on the channel with PET-MAD, 10 runs (333 atoms): 905 to 2,586 s each on 16 vCPUs (AMD EPYC, Intel Xeon).", "r²SCAN relaxation of the stack in our DFT code, 10 runs (423 atoms): 280 to 641 s each on 16 vCPUs (AMD EPYC, Intel Xeon)."]}